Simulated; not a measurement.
{"subject": "A step of wet etching: the Si–O bond of Si(OSiH₃)₃–OH, attacked in water by H₂O₂, keeping its O–O bond, with 3 further water molecules", "context": "The cluster is a free molecule that stands for one site of SiO₂, with no lattice to hold it. The etchant is met in peroxide baths. Clusters and etchants are crossed systematically, so this needn't be a workable etch, and one step's rate isn't a film's etch rate.", "cluster_smiles": "[SiH3]O[Si:1](O[SiH3])(O[SiH3])[OH:2]", "etchant_smiles": "[OH:3]O", "numbered_atoms": "1 is the centre, 2 leaves it, and 3 or an atom like it attacks. Protons on N, O, S and halogens are free to move, so the names are of the starting forms.", "total_charge": 0, "method": {"search": "A learned potential (OrbMol-v2), with a correction for the solvent that we fitted to DFT, searched at random for the complexes, intermediates and saddles, with protons passing directly or by way of the other molecules. It kept only paths on which the named etchant breaks the named bond, though a water may bind the centre too, and which leave the cluster's other bonds whole. So an attack by another of the molecules, on another bond or on a capping group may be faster. Most of that search ran on a quicker network that we taught to copy the potential, which then refined the lowest. All structures are closed shells, so no path by way of radicals, or of the solid's own electrons and holes, was searched.", "structures_and_vibrations": "B3LYP-D4 in PySCF, in a C-PCM continuum of water with SMD's radii (but at least 2 Å for metals), then converged the lowest candidates, followed each saddle downhill to both its ends by relaxations in short steps, and gave the vibrations, by differences of its forces. Its basis is def2-SVP on H to F, and def2-TZVP on heavier atoms without the main groups' f functions, with diffuse functions on N, chalcogens and halogens. Every structure, vibration and energy here is from DFT or beyond. ", "energies": "Final energies are single points by PySCF, in the def2-TZVPD basis with density fitting, in SMD's continuum of water at 25 °C, with SMD18's radii for Br and I and at least 2 Å for each metal. Elements past Kr have def2's scalar-relativistic core potentials, and there is no other relativity, no spin–orbit coupling and no counterpoise correction. The second continuum is C-PCM, with 1.2 times the van der Waals radii (1.32 Å for H, and at least 2.4 Å for metals) and no surface tensions. The values in a vacuum are on the same structures. There most ions with two or more negative charges don't bind their last electrons, which only the basis holds in. CCSD(T) is a composite estimate of its basis limit in a vacuum, with ωB97M-V's solvation energy added: Hartree–Fock in quadruple zeta, MP2's correlation extrapolated from triple and quadruple zeta (both by PySCF), and Psi4's DLPNO-CCSD(T) less its local MP2 in triple zeta, with its normal cut-offs, but for a tight one on pairs and looser ones on triples. The bases are jun-cc-pV(n+d)Z for H, B to F and Al to Cl, cc-pwCVnZ for the d block, and aug-cc-pwCVnZ less its highest diffuse shell for the heavier p block, with core potentials from Cu on. The d block's outer cores and the heavier p block's d shells are correlated, and other cores are frozen. On 14 small reactions of ours, the local approximation was 0.014 eV (0.6% of their mean size) from canonical CCSD(T) on average, and at most 0.04 eV (3%), and bound every complex a little too weakly. ωB97M-V was repeated in def2-QZVPPD, as a check of the basis. Psi4 repeated ωB97M-V as a second code, with PCMSolver's IEF-PCM on the same spheres, in the median of five tilings. It began from PySCF's orbitals in a small basis, and took from PySCF SMD's surface tensions and any core potentials' integrals.", "charges_and_bond_orders": "Charges, Wiberg's bond orders (both in intrinsic atomic orbitals) and frontier levels are ωB97M-V's in SMD. Atoms are numbered by their lines in that point's own structure, and angles are in degrees.", "free_energies": "A free energy adds to each method's energy the zero-point and thermal terms of a rigid rotor and harmonic oscillator, with Grimme's free-rotor entropy for soft modes, at 1 mol/L. Each state is the lowest arrangement that was found for it, with no symmetry number or entropy of conformers, so values are for one bond. Changes of conformer and of hydrogen bonds, the moves of protons away from an intermediate's centre or within the reactants' and products' complexes, and a metal's uptake of water are all taken to be fast.", "barriers_and_rates": "The barrier is the largest rise in free energy along the path, from the separate reactants, their complex, or any intermediate that is reached before that rise's top. B3LYP-D4, with estimated thermal terms, judges which minima off the path are so reached. But where such a minimum seemed deep enough to raise the barrier, and its way in lay within about 30 kJ/mol of that top, ωB97M-V at 25 °C settles it for all methods. Every method's barrier is along the path that is lowest by ωB97M-V, which needn't be its own lowest. Rates are Eyring's, with no tunnelling or recrossing. The continuum is that of pure water at 25 °C at every temperature, which is a rough stand-in for a hot or concentrated bath, and its own entropy is counted in the energy. Bringing molecules together costs a gas's entropy here, so a barrier from the separate reactants probably grows too fast with temperature, by roughly 15 kJ/mol in 100 K, and these rates give no reliable activation energy."}, "known_errors": "These calculations missed their check against measurements, in every method. On 31 measured rates of molecules in water, ωB97M-V's barriers are 13 kJ/mol (17%) off on average, which is over a hundredfold in rate. It orders 49 of 53 clearly different pairs of molecules' rates rightly, but its differences are about as far off as the measured ones are large. Against 19 etch rates of Si, Ge and their compounds, each taken as one site's barrier, it's 27 kJ/mol (30%) off, and orders only 16 of 21 clear pairs rightly, so it doesn't predict selectivities. Its 22 activation energies are 30 kJ/mol (51%) too low on average. No molecule tested an oxidation, fluoride's attack on Si, or any bond of Si or Ge but Si–O, and nothing tested HfO₂, ZrO₂, a low-k film or any III–V compound but AlN. For Si–O bonds, ωB97M-V's barriers are 13 kJ/mol (19%) too high on average for four methylsiloxanes with H₃O⁺ and OH⁻, but 30 (30%) too low against six etch rates of silica. In our own tests, three new searches in place of the one, with an earlier and less thorough way of following them up, moved 102 barriers by 4 kJ/mol (6%) on average, 13 of them by over 10, and by at most 26. Converging and vibrating the structures again in a triple-zeta basis on every atom moved 21 smaller cases' barriers by 1.2 kJ/mol (1.4%) on average, and by at most 4. The forces leave out the grid's response. Adding it, on a finer grid, moved 34 structures' free energies by 0.3 kJ/mol on average (0.4% of a typical barrier), and by at most 3.", "separate_reactants": {"about": "The zero of every level is the cluster alone at 1 mol/L, and the etchant together with its waters at 1 mol/L, each in the continuum.", "cluster": {"centre": "Si2", "centre's_charge": 1.96, "centre's_neighbours": [{"atoms": "Si2–O1", "group": "OH, which leaves", "length_ang": 1.63, "bond_order": 0.76, "charge": -0.91, "hydrogen_bonds_accepted": 0}, {"atoms": "Si2–O3", "group": "O(Si)", "length_ang": 1.622, "bond_order": 0.72, "charge": -1.02, "hydrogen_bonds_accepted": 0, "angle_from_the_leaving_atom": 111}, {"atoms": "Si2–O5", "group": "O(Si)", "length_ang": 1.616, "bond_order": 0.73, "charge": -1.02, "hydrogen_bonds_accepted": 0, "angle_from_the_leaving_atom": 106}, {"atoms": "Si2–O7", "group": "O(Si)", "length_ang": 1.622, "bond_order": 0.72, "charge": -1.02, "hydrogen_bonds_accepted": 0, "angle_from_the_leaving_atom": 111}], "highest_filled_eV": -11.045, "lowest_empty_eV": 0.694}, "etchant_with_its_waters": {"molecules": "H₂O₂ + 3 H₂O", "highest_filled_eV": -10.452}}, "mechanism": "associative: the centre takes a new group, and the bond breaks afterwards", "lowest_path_found": [{"point": "the reactants' complex", "molecules": "Si₄H₁₀O₄ + H₂O₂ + 3 H₂O", "free_energy_at_25_C_kJ_per_mol": {"ωB97M-V": 24.5, "PBE0-D3(BJ)": 19.9, "r²SCAN-D4": 17.6, "LC-ωPBE-D3(BJ)": 24.9, "ωB97M-V in C-PCM": 24.1}, "energy_without_thermal_terms_by_ωB97M-V_kJ_per_mol": -39.9, "centre": "Si3", "centre's_charge": 1.94, "centre's_neighbours": [{"atoms": "Si3–O8", "group": "OH, which leaves", "length_ang": 1.626, "bond_order": 0.77, "charge": -0.91, "hydrogen_bonds_accepted": 1}, {"atoms": "Si3–O2", "group": "O(Si)", "length_ang": 1.61, "bond_order": 0.75, "charge": -1.01, "hydrogen_bonds_accepted": 0, "angle_from_the_leaving_atom": 108}, {"atoms": "Si3–O4", "group": "O(Si)", "length_ang": 1.643, "bond_order": 0.69, "charge": -1.0, "hydrogen_bonds_accepted": 1, "angle_from_the_leaving_atom": 110}, {"atoms": "Si3–O6", "group": "O(Si)", "length_ang": 1.618, "bond_order": 0.74, "charge": -1.01, "hydrogen_bonds_accepted": 0, "angle_from_the_leaving_atom": 112}]}, {"point": "saddle 1", "what": "Between the two ends of its descents, Si3–O9 forms, H24 moves from O9 to O11, H26 moves from O11 to O12 and H28 moves from O12 to O8.", "unstable_mode_per_cm": "557i", "that_mode_mostly_changes": ["O11–H26", "O12–H26"], "free_energy_at_25_C_kJ_per_mol": {"ωB97M-V": 87.9, "PBE0-D3(BJ)": 84.0, "r²SCAN-D4": 69.2, "LC-ωPBE-D3(BJ)": 86.9, "ωB97M-V in C-PCM": 94.9}, "energy_without_thermal_terms_by_ωB97M-V_kJ_per_mol": 26.0, "centre": "Si3", "centre's_charge": 1.85, "centre's_neighbours": [{"atoms": "Si3–O8", "group": "OH, which leaves", "length_ang": 1.68, "bond_order": 0.68, "charge": -0.86, "hydrogen_bonds_accepted": 1}, {"atoms": "Si3–O2", "group": "O(Si)", "length_ang": 1.668, "bond_order": 0.65, "charge": -1.01, "hydrogen_bonds_accepted": 0, "angle_from_the_leaving_atom": 119}, {"atoms": "Si3–O4", "group": "O(Si)", "length_ang": 1.733, "bond_order": 0.57, "charge": -1.03, "hydrogen_bonds_accepted": 0, "angle_from_the_leaving_atom": 94}, {"atoms": "Si3–O6", "group": "O(Si)", "length_ang": 1.681, "bond_order": 0.65, "charge": -1.01, "hydrogen_bonds_accepted": 0, "angle_from_the_leaving_atom": 117}, {"atoms": "Si3–O9", "group": "O(O)", "length_ang": 1.851, "bond_order": 0.46, "charge": -0.51, "hydrogen_bonds_accepted": 1, "angle_from_the_leaving_atom": 90}], "other_changing_bonds": [{"atoms": "O8–H28", "length_ang": 1.548, "bond_order": 0.17}, {"atoms": "O9–H24", "length_ang": 1.545, "bond_order": 0.17}, {"atoms": "O11–H24", "length_ang": 1.025, "bond_order": 0.66}, {"atoms": "O11–H26", "length_ang": 1.223, "bond_order": 0.41}, {"atoms": "O12–H26", "length_ang": 1.196, "bond_order": 0.43}, {"atoms": "O12–H28", "length_ang": 1.025, "bond_order": 0.66}]}, {"point": "intermediate 1", "what": "an adduct", "molecules": "Si₄H₁₂O₆ + 3 H₂O", "free_energy_at_25_C_kJ_per_mol": {"ωB97M-V": 70.5, "PBE0-D3(BJ)": 70.8, "r²SCAN-D4": 61.6, "LC-ωPBE-D3(BJ)": 71.4, "ωB97M-V in C-PCM": 72.1}, "energy_without_thermal_terms_by_ωB97M-V_kJ_per_mol": 2.3, "centre": "Si3", "centre's_charge": 1.86, "centre's_neighbours": [{"atoms": "Si3–O8", "group": "OH₂, which leaves", "length_ang": 1.883, "bond_order": 0.41, "charge": -0.7, "hydrogen_bonds_accepted": 0}, {"atoms": "Si3–O2", "group": "O(Si)", "length_ang": 1.648, "bond_order": 0.69, "charge": -1.01, "hydrogen_bonds_accepted": 0, "angle_from_the_leaving_atom": 89}, {"atoms": "Si3–O4", "group": "O(Si)", "length_ang": 1.724, "bond_order": 0.58, "charge": -1.01, "hydrogen_bonds_accepted": 1, "angle_from_the_leaving_atom": 174}, {"atoms": "Si3–O6", "group": "O(Si)", "length_ang": 1.651, "bond_order": 0.69, "charge": -1.02, "hydrogen_bonds_accepted": 0, "angle_from_the_leaving_atom": 86}, {"atoms": "Si3–O10", "group": "O(O)", "length_ang": 1.722, "bond_order": 0.64, "charge": -0.53, "hydrogen_bonds_accepted": 1, "angle_from_the_leaving_atom": 82}]}, {"point": "saddle 2", "what": "Between the two ends of its descents, Si3–O8 breaks.", "unstable_mode_per_cm": "110i", "that_mode_mostly_changes": ["Si3–O8"], "free_energy_at_25_C_kJ_per_mol": {"ωB97M-V": 74.1, "PBE0-D3(BJ)": 83.0, "r²SCAN-D4": 74.5, "LC-ωPBE-D3(BJ)": 80.0, "ωB97M-V in C-PCM": 76.8}, "energy_without_thermal_terms_by_ωB97M-V_kJ_per_mol": 9.6, "centre": "Si3", "centre's_charge": 1.89, "centre's_neighbours": [{"atoms": "Si3–O8", "group": "OH₂, which leaves", "length_ang": 2.236, "bond_order": 0.23, "charge": -0.74, "hydrogen_bonds_accepted": 0}, {"atoms": "Si3–O2", "group": "O(Si)", "length_ang": 1.622, "bond_order": 0.74, "charge": -1.0, "hydrogen_bonds_accepted": 0, "angle_from_the_leaving_atom": 82}, {"atoms": "Si3–O4", "group": "O(Si)", "length_ang": 1.642, "bond_order": 0.69, "charge": -1.0, "hydrogen_bonds_accepted": 1, "angle_from_the_leaving_atom": 85}, {"atoms": "Si3–O6", "group": "O(Si)", "length_ang": 1.623, "bond_order": 0.72, "charge": -1.01, "hydrogen_bonds_accepted": 0, "angle_from_the_leaving_atom": 80}, {"atoms": "Si3–O10", "group": "O(O)", "length_ang": 1.729, "bond_order": 0.58, "charge": -0.56, "hydrogen_bonds_accepted": 0, "angle_from_the_leaving_atom": 174}]}, {"point": "the products' complex", "molecules": "Si₄H₁₀O₅ + 4 H₂O", "free_energy_at_25_C_kJ_per_mol": {"ωB97M-V": 40.9, "PBE0-D3(BJ)": 39.1, "r²SCAN-D4": 35.0, "LC-ωPBE-D3(BJ)": 43.8, "ωB97M-V in C-PCM": 36.9}, "energy_without_thermal_terms_by_ωB97M-V_kJ_per_mol": -16.2, "centre": "Si3", "centre's_charge": 1.95, "centre's_neighbours": [{"atoms": "Si3–O8", "group": "OH₂, which leaves", "length_ang": 4.612, "bond_order": 0, "charge": -0.79, "hydrogen_bonds_accepted": 1}, {"atoms": "Si3–O2", "group": "O(Si)", "length_ang": 1.608, "bond_order": 0.76, "charge": -1.01, "hydrogen_bonds_accepted": 0}, {"atoms": "Si3–O4", "group": "O(Si)", "length_ang": 1.602, "bond_order": 0.76, "charge": -1.0, "hydrogen_bonds_accepted": 0}, {"atoms": "Si3–O6", "group": "O(Si)", "length_ang": 1.622, "bond_order": 0.73, "charge": -1.01, "hydrogen_bonds_accepted": 1}, {"atoms": "Si3–O9", "group": "O(O)", "length_ang": 1.67, "bond_order": 0.65, "charge": -0.55, "hydrogen_bonds_accepted": 1}]}], "barrier": {"at_25_C_kJ_per_mol": {"ωB97M-V": 87.9, "PBE0-D3(BJ)": 84.0, "r²SCAN-D4": 74.5, "LC-ωPBE-D3(BJ)": 86.9, "ωB97M-V in C-PCM": 94.9}, "range_over_the_methods_kJ_per_mol": 20.4, "that_range_as_percent_of_ωB97M-V's_barrier": 23, "by_ωB97M-V_it_runs": "from the separate reactants to saddle 1", "its_parts_by_ωB97M-V_kJ_per_mol": {"energy_in_a_vacuum": 5.6, "the_continuum": 20.4, "zero_point_energy": 0.7, "thermal_enthalpy": -5.4, "minus_T_times_entropy": 66.6}, "the_same_rise_by_the_structures'_B3LYP-D4_kJ_per_mol": 90.1, "the_same_rise_in_repeats_kJ_per_mol": {"ωB97M-V/def2-QZVPPD": 94.0, "ωB97M-V by Psi4": 87.7}}, "rates": [{"celsius": 25, "barrier_by_ωB97M-V_kJ_per_mol": 87.9, "log10_of_the_rate_per_second_with_1_mol_per_L_of_etchant": {"ωB97M-V": -2.6, "PBE0-D3(BJ)": -1.9, "r²SCAN-D4": -0.3, "LC-ωPBE-D3(BJ)": -2.4, "ωB97M-V in C-PCM": -3.8}, "log10_of_the_dilute_rate_constant_from_the_separate_reactants_by_ωB97M-V_L_per_mol_s": -2.6}, {"celsius": 80, "barrier_by_ωB97M-V_kJ_per_mol": 100.1, "log10_of_the_rate_per_second_with_1_mol_per_L_of_etchant": {"ωB97M-V": -1.9, "PBE0-D3(BJ)": -1.4, "r²SCAN-D4": 0.3, "LC-ωPBE-D3(BJ)": -1.8, "ωB97M-V in C-PCM": -3.0}}], "net_reaction": {"about": "That bond's reaction with the neutral reagent, between separate molecules in the continuum with no explicit water, each at 1 mol/L but for water, which is pure. Against eight measured equilibria, ωB97M-V's net reactions are 28 kJ/mol (109%) too favourable for the four in which HF replaces a borate's OH, and 6 (47%) off on average for the rest.", "smiles": "OO + O[Si](O[SiH3])(O[SiH3])O[SiH3] >> O + OO[Si](O[SiH3])(O[SiH3])O[SiH3]", "free_energy_at_25_C_kJ_per_mol": {"ωB97M-V": 24.6, "PBE0-D3(BJ)": 27.4, "r²SCAN-D4": 23.2, "LC-ωPBE-D3(BJ)": 28.0, "CCSD(T)": 23.3, "ωB97M-V in C-PCM": 23.7}, "energy_without_thermal_terms_by_ωB97M-V_kJ_per_mol": 11.9}, "other_saddles_or_held_points": {"about": "These are the structures' own B3LYP-D4 energies, with no thermal terms, above the reactants' complex. None is on the paths above.", "list": [{"between": ["the reactants' complex", "an adduct"], "is_a_saddle": true, "energy_kJ_per_mol": 63.2, "changing_bonds_ang": ["Si–O 1.93", "O–H 1.23", "O–H 1.19"]}, {"between": ["intermediate 1", "an adduct"], "is_a_saddle": true, "energy_kJ_per_mol": 79.1, "changing_bonds_ang": ["O–H 1.18", "O–H 1.24"]}, {"between": ["the products' complex", "an adduct"], "is_a_saddle": true, "energy_kJ_per_mol": 85.0, "changing_bonds_ang": ["O–H 1.57", "O–H 1.02", "O–H 1.23", "O–H 1.20"]}, {"between": ["intermediate 1", "an adduct"], "is_a_saddle": true, "energy_kJ_per_mol": 85.1, "changing_bonds_ang": ["O–H 1.55", "O–H 1.56", "O–H 1.02", "O–H 1.21", "O–H 1.02", "O–H 1.21"]}]}, "starts_in_the_search": 9890, "series": ["Si–OH, with OH or OSiH₃ on the centre, in which what changes is the number of OSiH₃ groups on the centre", "Si(OSiH₃)₃–OH with each etchant"], "structures_ang": {"the separate cluster": ["O -2.136 1.673 -0.412", "Si -0.853 0.694 -0.181", "O -0.679 -0.334 -1.424", "Si -0.400 -1.881 -1.924", "O -1.164 -0.119 1.180", "Si -0.639 -0.753 2.608", "O 0.509 1.562 -0.025", "Si 2.131 1.660 -0.311", "H -2.162 2.243 -1.194", "H -0.120 -2.741 -0.749", "H 0.766 -1.879 -2.837", "H -1.598 -2.378 -2.639", "H -0.802 -2.225 2.562", "H 0.788 -0.408 2.813", "H -1.459 -0.191 3.706", "H 2.403 2.894 -1.083", "H 2.575 0.473 -1.080", "H 2.839 1.712 0.989"], "the reactants' complex": ["Si -0.739 -2.277 -2.663", "O -1.236 -1.435 -1.337", "Si -1.060 -0.326 -0.184", "O -0.113 0.896 -0.741", "Si -0.194 2.562 -0.790", "O -2.495 0.320 0.193", "Si -3.729 0.562 1.261", "O -0.358 -1.045 1.094", "O 3.014 -0.416 -0.642", "O 2.219 -0.227 -1.828", "O 1.874 -2.552 0.451", "O 2.555 1.630 1.178", "O 0.679 0.606 2.839", "H 0.323 -3.234 -2.271", "H -0.221 -1.339 -3.686", "H -1.909 -3.012 -3.194", "H -0.363 3.095 0.580", "H -1.345 2.967 -1.629", "H 1.069 3.034 -1.391", "H -4.898 -0.242 0.836", "H -3.301 0.153 2.620", "H -4.074 2.001 1.250", "H 0.007 -0.439 1.814", "H 0.054 1.313 3.065", "H 1.425 0.244 -1.486", "H 1.024 -2.131 0.717", "H 1.631 -3.216 -0.212", "H 1.378 1.040 2.282", "H 3.408 1.810 1.601", "H 2.635 -1.260 -0.250", "H 2.740 0.918 0.522"], "saddle 1": ["Si -1.413 -0.304 -2.689", "O -0.961 0.098 -1.166", "Si -0.066 -0.456 0.128", "O -1.198 0.163 1.285", "Si -2.594 0.991 1.128", "O -0.193 -2.016 0.741", "Si -1.058 -2.605 2.018", "O 1.202 0.488 0.697", "O 1.046 -1.172 -1.167", "O 2.046 -2.076 -0.630", "O 2.531 0.292 -2.654", "O 2.921 1.724 -0.759", "O 0.851 2.167 2.830", "H -1.676 -1.760 -2.803", "H -0.375 0.082 -3.679", "H -2.660 0.438 -2.997", "H -2.397 2.319 0.487", "H -3.614 0.246 0.344", "H -3.141 1.217 2.492", "H -2.518 -2.434 1.824", "H -0.649 -1.985 3.301", "H -0.758 -4.057 2.080", "H 0.987 1.054 1.479", "H 1.892 -0.332 -2.150", "H 1.491 -2.605 -0.017", "H 2.772 1.099 -1.767", "H 2.008 0.719 -3.353", "H 2.247 1.274 -0.132", "H 2.612 2.635 -0.899", "H 0.426 2.988 2.533", "H 0.240 1.810 3.494"], "intermediate 1": ["Si -0.106 -3.094 -1.029", "O 0.638 -1.700 -0.571", "Si 0.333 -0.194 0.024", "O 1.873 -0.041 0.785", "Si 2.979 -1.175 1.235", "O -0.558 -0.039 1.406", "Si -0.237 0.517 2.923", "O -1.311 -0.200 -0.895", "O 1.891 1.857 -0.882", "O 0.596 1.208 -0.942", "O -1.019 3.372 -0.110", "O -3.054 1.566 -0.102", "O -1.219 -0.128 -3.518", "H -1.204 -3.430 -0.090", "H -0.655 -2.967 -2.401", "H 0.913 -4.168 -1.007", "H 3.715 -1.707 0.062", "H 2.331 -2.301 1.952", "H 3.944 -0.512 2.145", "H 0.320 1.891 2.869", "H 0.716 -0.371 3.633", "H -1.524 0.536 3.657", "H -1.278 -0.157 -1.899", "H 2.318 1.357 -0.142", "H -0.401 2.672 -0.411", "H -0.692 3.632 0.765", "H -0.491 0.436 -3.826", "H -2.016 0.454 -0.573", "H -3.376 1.377 0.793", "H -2.423 2.324 -0.001", "H -1.003 -1.014 -3.851"], "saddle 2": ["Si -1.876 2.729 -0.036", "O -1.859 1.086 0.102", "Si -0.931 -0.182 0.505", "O -0.345 -1.096 -0.726", "Si 0.925 -2.117 -1.018", "O -0.087 -0.214 1.891", "Si 0.222 -1.000 3.300", "O 0.716 1.232 -0.032", "O -1.844 -2.450 1.355", "O -2.305 -1.139 0.934", "O -1.282 0.081 -3.184", "O 3.112 0.535 1.120", "O 1.021 1.526 -2.725", "H -3.301 3.130 -0.103", "H -1.243 3.363 1.143", "H -1.193 3.162 -1.275", "H 0.399 -3.489 -1.200", "H 1.868 -2.087 0.123", "H 1.607 -1.676 -2.255", "H -1.028 -1.234 4.061", "H 1.122 -0.132 4.096", "H 0.897 -2.291 3.031", "H 0.884 1.351 -1.002", "H -2.061 -3.003 0.584", "H 3.158 0.853 2.036", "H -1.119 -0.466 -2.391", "H -1.269 -0.542 -3.927", "H 3.148 -0.432 1.198", "H 1.580 0.988 0.381", "H 0.887 2.453 -2.974", "H 0.198 1.061 -3.012"], "the products' complex": ["Si 1.178 3.795 1.159", "O 1.369 2.169 0.929", "Si 0.732 0.737 0.565", "O 1.081 -0.374 1.666", "Si 1.513 -1.912 2.093", "O 1.231 0.278 -0.909", "Si 1.940 0.900 -2.280", "O -1.546 -3.269 0.396", "O -0.935 0.813 0.606", "O -1.388 1.796 -0.364", "O -2.137 0.113 -2.233", "O -2.652 -1.108 1.658", "O -0.488 -1.994 -1.781", "H -0.089 4.049 1.882", "H 2.329 4.269 1.959", "H 1.157 4.473 -0.157", "H 1.714 -2.726 0.873", "H 2.771 -1.836 2.869", "H 0.434 -2.484 2.928", "H 1.657 -0.050 -3.377", "H 1.360 2.229 -2.577", "H 3.399 1.019 -2.061", "H -1.983 -2.534 0.895", "H -2.268 -3.856 0.127", "H -1.694 1.193 -1.118", "H -1.555 -0.686 -2.113", "H -1.948 0.434 -3.128", "H -2.099 -0.376 1.311", "H -2.509 -1.099 2.616", "H -0.847 -2.474 -0.992", "H 0.272 -1.489 -1.445"]}, "run_times": ["search by a learned potential (OrbMol-v2) plus a model of solvation (31 atoms): 942 s on 32 vCPUs (AMD EPYC).", "convergence of saddles, with the descents to their ends, by B3LYP-D4 in C-PCM water, in PySCF, 7 runs (31 atoms): 737 to 1,962 s each on 16 vCPUs (AMD EPYC, Intel Xeon).", "relaxation of the lowest candidates by B3LYP-D4 in C-PCM water, in PySCF, 3 runs (31 atoms): 582 to 809 s each on 16 vCPUs (Intel Xeon).", "vibrations by B3LYP-D4 in C-PCM water, in PySCF, 5 runs (31 atoms): 733 to 1,246 s each on 32 vCPUs (AMD EPYC, Intel Xeon).", "def2-TZVPD single points in PySCF, in four functionals in SMD water, and in ωB97M-V also in C-PCM and a vacuum, 8 runs (31 atoms): 647 to 1,123 s each on 8 vCPUs (AMD EPYC, Intel Xeon).", "search by a learned potential (OrbMol-v2) plus a model of solvation, 3 runs (13 to 19 atoms): 121 to 237 s each on 16 vCPUs (AMD EPYC).", "relaxation of the lowest candidates by B3LYP-D4 in C-PCM water, in PySCF, 2 runs (18 to 19 atoms): 329 to 395 s each on 8 vCPUs (AMD EPYC, Intel Xeon).", "vibrations by B3LYP-D4 in C-PCM water, in PySCF, 2 runs (18 to 19 atoms): 315 to 369 s each on 16 vCPUs (AMD EPYC).", "relaxation of the lowest candidates by B3LYP-D4 in C-PCM water, in PySCF, 3 runs (3 to 13 atoms): 17 to 130 s each on 4 vCPUs (AMD EPYC).", "vibrations by B3LYP-D4 in C-PCM water, in PySCF, 3 runs (3 to 13 atoms): 7 to 184 s each on 4 vCPUs (AMD EPYC, Intel Xeon).", "search by a learned potential (OrbMol-v2) plus a model of solvation, 2 runs (3 to 4 atoms): 10 to 60 s each on 4 vCPUs (AMD EPYC).", "ωB97M-V/def2-QZVPPD single point in SMD water, in PySCF, 5 runs (31 atoms): 195 to 313 s each on 32 vCPUs (AMD EPYC, Intel Xeon).", "def2-TZVPD single points in PySCF, in four functionals in SMD water, and in ωB97M-V also in C-PCM and a vacuum, 5 runs (3 to 19 atoms): 18 to 300 s each on 4 vCPUs (AMD EPYC, Intel Xeon).", "ωB97M-V/def2-QZVPPD single point in SMD water, in PySCF (18 atoms): 174 s on 8 vCPUs (Intel Xeon).", "ωB97M-V/def2-QZVPPD single point in SMD water, in PySCF (13 atoms): 65 s on 4 vCPUs (AMD EPYC)."]}